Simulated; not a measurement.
{"formula": "K2SO4", "space_group": "Pnma", "property": "the elastic constants, and the bulk, shear and Young's moduli", "method": {"name": "small strains, starting from the crystal as relaxed in r²SCAN+rVV10", "program": "our DFT code", "run_in": "r²SCAN+rVV10", "as_run": ["Our DFT code strained the relaxed crystal, in r²SCAN+rVV10."], "in_general": "The cell is strained slightly along each independent direction, its atoms are relaxed, and the elastic constants are read from the stresses, in the ground state's own method and magnetic order. The moduli are Hill's means for a dense polycrystal at 0 K. They say how a perfect crystal gives at first, and nothing of when it yields or breaks. Our DFT code, VASP or ABINIT gives the forces and stresses, and our own scripts fit the constants to them. Outside our DFT code they also relax the atoms, and they correct VASP's stress for its cutoff."}, "notes": ["Our DFT code strained the relaxed crystal, in r²SCAN+rVV10."], "values": {"bulk_modulus_in_GPa": 39, "shear_modulus_in_GPa": 21, "Young's_modulus_in_GPa": 54}, "structure": {"cell": {"a": 7.399, "b": 5.678, "c": 9.939}, "sites": [["K", "4c", 0.0136, 0.25, 0.2005], ["K", "4c", 0.3306, 0.25, 0.9088], ["S", "4c", 0.266, 0.25, 0.5797], ["O", "4c", 0.2017, 0.25, 0.4378], ["O", "4c", 0.4656, 0.25, 0.5851], ["O", "8d", 0.1947, 0.0366, 0.648]], "relaxed_in": "r²SCAN+rVV10", "starting_structure": "a measured one from the Crystallography Open Database"}, "notes_on_the_results": {"notes": ["Elastic constants in GPa (atoms relaxed under strains of about 1%, x along a and y in the plane of a and b): C₁₁ = 72.2, C₁₂ = 26.0, C₁₃ = 24.6, C₂₂ = 63.9, C₂₃ = 21.6, C₃₃ = 68.6, C₄₄ = 17.3, C₅₅ = 23.7, C₆₆ = 23.0.", "A polycrystal, by Hill's mean: bulk modulus 38.7 GPa, shear modulus 21.5 GPa, Young's modulus 54.4 GPa, Poisson's ratio 0.27."]}, "run_times": {"this_calculation": ["Our DFT code, r²SCAN+rVV10 relaxation in a fixed cell for the elastic constants, 7 runs (28 atoms, 48 k-points): from 9 s (1 step) to 66 s (6 steps) on 16 vCPUs, summing to 5.4 min."]}}